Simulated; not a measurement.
{"material": "amorphous Be₀.₆Nb₀.₄O₁.₆ on GaN", "family": "amorphous insulators on GaN and silicon carbide", "design": {"channel": "GaN", "host": "Be", "guest": "Nb", "share": 0.4, "nitrogen": 0}, "what": "one periodic stack of amorphous Be₀.₆Nb₀.₄O₁.₆ and GaN(0001), with two interfaces", "formula": "Be30Ga120Nb20H18N120O89", "method": "Quenched from the melt with the learned potential PET-MAD, and partly relaxed in r²SCAN with the channel's inner planes held. The barriers use this stack's line-up, HSE06 edges for the channel, and dielectric-dependent PBE0 edges for the vibrating glass. The channel is two mirrored halves, whose backs are capped with hydrogen and face each other across a gap.", "check_against_measurements": {"summary": "Barriers for holes were compared with 18 photoemission values from three groups, mostly of simple oxides on GaN. A change of insulator within one group's values was 0.63 eV off, against 1.03 eV for predicting no change, but among the metal oxides alone it was hardly better than predicting no change. Barriers for electrons failed the same check (1.6 eV off, no better than no change), and oxynitrides, the interface's own dipole and the other properties are unchecked.", "properties": {"barrier for holes": {"bar": "missed, with an error in a change of 0.63 eV, where 0.5 was allowed and predicting no change gives 1.03", "least_change_taken_as_resolved": "0.65 eV"}}, "failed": {"barrier for electrons": "an error in a change of 1.63 eV, against a bar of 0.50 and 1.60 for predicting no change"}}, "known_limit": "Against 12 measured cases on GaN and SiC, ten of this method's conduction edges were within about 0.8 eV, as often high as low. MgO's was about 3 eV too low, and that of an oxide of Al and Ti 1.5 eV too high. So a change in the barrier for electrons between insulators was no better than predicting none.", "caveats": ["By our own rule, a cell is partly crystallised if its cations' strongest Bragg peak is over half a perfect crystal's. Glassy ones have 0.15 to 0.4 of it, and some lie between.", "The hybrid's gaps of these glasses can miss those of real films by about 2 eV either way. Silica's is 9.9 eV against a measured 8.9 (Afanas'ev and Stesmans, 2000), and MgO's barriers on GaN are 2.3 eV for holes and 0.1 for electrons, against a measured 1.2 and 2.8 (Supardan and colleagues, 2019)."], "quench_ps": 14.1, "partly_crystallised": false, "strongest_bragg_peak_of_the_cations": 0.164, "barriers_ev": {"electrons": 1.385, "holes": 1.346}, "r2scan_gap_at_one_k_point_ev": 2.288, "largest_force_left_ev_angstrom": 0.096, "structure_from_learned_potential": {"lattice_angstrom": [[9.567, 5.524, 0.0], [-9.567, 5.524, 0.0], [0.0, 0.0, 47.614]], "sites_fractional": [["Ga", 0.9964, 0.4947, 0.5886], ["Ga", 0.1584, 0.828, 0.5903], ["Ga", 0.9874, 0.9903, 0.59], ["Ga", 0.1669, 0.3332, 0.5893], ["Ga", 0.335, 0.6612, 0.5927], ["Ga", 0.3343, 0.1654, 0.5894], ["Ga", 0.5006, 0.4967, 0.5867], ["Ga", 0.6636, 0.8361, 0.5913], ["Ga", 0.4852, 0.9877, 0.5898], ["Ga", 0.6632, 0.3279, 0.5852], ["Ga", 0.8324, 0.6604, 0.5907], ["Ga", 0.8308, 0.1616, 0.5871], ["N", 0.167, 0.6629, 0.5778], ["N", 0.3243, 0.9952, 0.5759], ["N", 0.161, 0.1611, 0.5782], ["N", 0.3326, 0.4971, 0.5757], ["N", 0.4944, 0.8269, 0.5761], ["N", 0.4976, 0.3287, 0.5735], ["N", 0.6689, 0.6694, 0.5777], ["N", 0.8269, 0.9955, 0.5746], ["N", 0.6582, 0.1547, 0.5764], ["N", 0.8324, 0.4972, 0.5745], ["N", 0.9947, 0.8279, 0.576], ["N", 0.9992, 0.3304, 0.5749], ["Ga", 0.1678, 0.6666, 0.5359], ["Ga", 0.3321, 0.9993, 0.535], ["Ga", 0.1657, 0.1656, 0.5357], ["Ga", 0.3329, 0.5005, 0.5348], ["Ga", 0.4993, 0.832, 0.5354], ["Ga", 0.4992, 0.3325, 0.5335], ["Ga", 0.6682, 0.6685, 0.5356], ["Ga", 0.8322, 0.9986, 0.5344], ["Ga", 0.6651, 0.1638, 0.5347], ["Ga", 0.8341, 0.5009, 0.5342], ["Ga", 0.9996, 0.8325, 0.5352], ["Ga", 0.0003, 0.3334, 0.5343], ["N", 0.0, 0.5, 0.5213], ["N", 0.1667, 0.8333, 0.5213], ["N", 0.0, 0.0, 0.5213], ["N", 0.1667, 0.3333, 0.5213], ["N", 0.3333, 0.6667, 0.5213], ["N", 0.3333, 0.1667, 0.5213], ["N", 0.5, 0.5, 0.5213], ["N", 0.6667, 0.8333, 0.5213], ["N", 0.5, 0.0, 0.5213], ["N", 0.6667, 0.3333, 0.5213], ["N", 0.8333, 0.6667, 0.5213], ["N", 0.8333, 0.1667, 0.5213], ["Ga", 0.0, 0.5, 0.4802], ["Ga", 0.1667, 0.8333, 0.4802], ["Ga", 0.0, 0.0, 0.4802], ["Ga", 0.1667, 0.3333, 0.4802], ["Ga", 0.3333, 0.6667, 0.4802], ["Ga", 0.3333, 0.1667, 0.4802], ["Ga", 0.5, 0.5, 0.4802], ["Ga", 0.6667, 0.8333, 0.4802], ["Ga", 0.5, 0.0, 0.4802], ["Ga", 0.6667, 0.3333, 0.4802], ["Ga", 0.8333, 0.6667, 0.4802], ["Ga", 0.8333, 0.1667, 0.4802], ["N", 0.1667, 0.6667, 0.4667], ["N", 0.3333, 1.0, 0.4667], ["N", 0.1667, 0.1667, 0.4667], ["N", 0.3333, 0.5, 0.4667], ["N", 0.5, 0.8333, 0.4667], ["N", 0.5, 0.3333, 0.4667], ["N", 0.6667, 0.6667, 0.4667], ["N", 0.8333, 1.0, 0.4667], ["N", 0.6667, 0.1667, 0.4667], ["N", 0.8333, 0.5, 0.4667], ["N", 0.0, 0.8333, 0.4667], ["N", 1.0, 0.3333, 0.4667], ["Ga", 0.1667, 0.6667, 0.4256], ["Ga", 0.3333, 1.0, 0.4256], ["Ga", 0.1667, 0.1667, 0.4256], ["Ga", 0.3333, 0.5, 0.4256], ["Ga", 0.5, 0.8333, 0.4256], ["Ga", 0.5, 0.3333, 0.4256], ["Ga", 0.6667, 0.6667, 0.4256], ["Ga", 0.8333, 1.0, 0.4256], ["Ga", 0.6667, 0.1667, 0.4256], ["Ga", 0.8333, 0.5, 0.4256], ["Ga", 0.0, 0.8333, 0.4256], ["Ga", 1.0, 0.3333, 0.4256], ["N", 0.0, 0.5, 0.4122], ["N", 0.1667, 0.8333, 0.4122], ["N", 0.0, 0.0, 0.4122], ["N", 0.1667, 0.3333, 0.4122], ["N", 0.3333, 0.6667, 0.4122], ["N", 0.3333, 0.1667, 0.4122], ["N", 0.5, 0.5, 0.4122], ["N", 0.6667, 0.8333, 0.4122], ["N", 0.5, 0.0, 0.4122], ["N", 0.6667, 0.3333, 0.4122], ["N", 0.8333, 0.6667, 0.4122], ["N", 0.8333, 0.1667, 0.4122], ["Ga", 0.0, 0.5, 0.3711], ["Ga", 0.1667, 0.8333, 0.3711], ["Ga", 0.0, 0.0, 0.3711], ["Ga", 0.1667, 0.3333, 0.3711], ["Ga", 0.3333, 0.6667, 0.3711], ["Ga", 0.3333, 0.1667, 0.3711], ["Ga", 0.5, 0.5, 0.3711], ["Ga", 0.6667, 0.8333, 0.3711], ["Ga", 0.5, 0.0, 0.3711], ["Ga", 0.6667, 0.3333, 0.3711], ["Ga", 0.8333, 0.6667, 0.3711], ["Ga", 0.8333, 0.1667, 0.3711], ["N", 0.1667, 0.6667, 0.3576], ["N", 0.3333, 1.0, 0.3576], ["N", 0.1667, 0.1667, 0.3576], ["N", 0.3333, 0.5, 0.3576], ["N", 0.5, 0.8333, 0.3576], ["N", 0.5, 0.3333, 0.3576], ["N", 0.6667, 0.6667, 0.3576], ["N", 0.8333, 1.0, 0.3576], ["N", 0.6667, 0.1667, 0.3576], ["N", 0.8333, 0.5, 0.3576], ["N", 0.0, 0.8333, 0.3576], ["N", 1.0, 0.3333, 0.3576], ["H", 0.3333, 1.0, 0.3362], ["H", 0.1667, 0.1667, 0.3362], ["H", 0.3333, 0.5, 0.3362], ["H", 0.5, 0.8333, 0.3362], ["H", 0.6667, 0.6667, 0.3362], ["H", 0.6667, 0.1667, 0.3362], ["H", 0.8333, 0.5, 0.3362], ["H", 0.0, 0.8333, 0.3362], ["H", 1.0, 0.3333, 0.3362], ["Ga", 0.9995, 0.5029, 0.0018], ["Ga", 0.1685, 0.8354, 0.0015], ["Ga", 0.0002, 0.0026, 0.0002], ["Ga", 0.1671, 0.3386, 0.9995], ["Ga", 0.3349, 0.67, 0.0028], ["Ga", 0.3333, 0.1683, 0.0003], ["Ga", 0.4967, 0.5001, 0.9997], ["Ga", 0.6656, 0.8366, 0.9972], ["Ga", 0.5033, 0.9983, 0.0023], ["Ga", 0.6689, 0.3363, 0.0011], ["Ga", 0.8332, 0.6694, 0.9999], ["Ga", 0.8372, 0.169, 0.9999], ["N", 0.1665, 0.6689, 0.0141], ["N", 0.3358, 0.0019, 0.0137], ["N", 0.1677, 0.1707, 0.0124], ["N", 0.3322, 0.501, 0.0145], ["N", 0.5018, 0.8344, 0.0148], ["N", 0.5003, 0.3352, 0.0134], ["N", 0.6655, 0.6686, 0.0119], ["N", 0.8341, 0.0012, 0.0129], ["N", 0.6699, 0.1686, 0.0136], ["N", 0.8323, 0.5035, 0.0136], ["N", 0.0006, 0.8357, 0.014], ["N", 0.0012, 0.3364, 0.0143], ["Ga", 0.1667, 0.6669, 0.0551], ["Ga", 0.3337, 0.0003, 0.0548], ["Ga", 0.1667, 0.1674, 0.0541], ["Ga", 0.3331, 0.4995, 0.0549], ["Ga", 0.5011, 0.8335, 0.0551], ["Ga", 0.5, 0.3339, 0.0544], ["Ga", 0.6663, 0.6674, 0.0536], ["Ga", 0.833, 0.9997, 0.054], ["Ga", 0.6679, 0.1672, 0.0547], ["Ga", 0.8331, 0.5008, 0.0548], ["Ga", 0.9998, 0.8336, 0.0547], ["Ga", 0.0004, 0.3333, 0.0547], ["N", 0.0, 0.5, 0.068], ["N", 0.1667, 0.8333, 0.068], ["N", 0.0, 0.0, 0.068], ["N", 0.1667, 0.3333, 0.068], ["N", 0.3333, 0.6667, 0.068], ["N", 0.3333, 0.1667, 0.068], ["N", 0.5, 0.5, 0.068], ["N", 0.6667, 0.8333, 0.068], ["N", 0.5, 0.0, 0.068], ["N", 0.6667, 0.3333, 0.068], ["N", 0.8333, 0.6667, 0.068], ["N", 0.8333, 0.1667, 0.068], ["Ga", 0.0, 0.5, 0.1091], ["Ga", 0.1667, 0.8333, 0.1091], ["Ga", 0.0, 0.0, 0.1091], ["Ga", 0.1667, 0.3333, 0.1091], ["Ga", 0.3333, 0.6667, 0.1091], ["Ga", 0.3333, 0.1667, 0.1091], ["Ga", 0.5, 0.5, 0.1091], ["Ga", 0.6667, 0.8333, 0.1091], ["Ga", 0.5, 0.0, 0.1091], ["Ga", 0.6667, 0.3333, 0.1091], ["Ga", 0.8333, 0.6667, 0.1091], ["Ga", 0.8333, 0.1667, 0.1091], ["N", 0.1667, 0.6667, 0.1225], ["N", 0.3333, 1.0, 0.1225], ["N", 0.1667, 0.1667, 0.1225], ["N", 0.3333, 0.5, 0.1225], ["N", 0.5, 0.8333, 0.1225], ["N", 0.5, 0.3333, 0.1225], ["N", 0.6667, 0.6667, 0.1225], ["N", 0.8333, 1.0, 0.1225], ["N", 0.6667, 0.1667, 0.1225], ["N", 0.8333, 0.5, 0.1225], ["N", 0.0, 0.8333, 0.1225], ["N", 1.0, 0.3333, 0.1225], ["Ga", 0.1667, 0.6667, 0.1636], ["Ga", 0.3333, 1.0, 0.1636], ["Ga", 0.1667, 0.1667, 0.1636], ["Ga", 0.3333, 0.5, 0.1636], ["Ga", 0.5, 0.8333, 0.1636], ["Ga", 0.5, 0.3333, 0.1636], ["Ga", 0.6667, 0.6667, 0.1636], ["Ga", 0.8333, 1.0, 0.1636], ["Ga", 0.6667, 0.1667, 0.1636], ["Ga", 0.8333, 0.5, 0.1636], ["Ga", 0.0, 0.8333, 0.1636], ["Ga", 1.0, 0.3333, 0.1636], ["N", 0.0, 0.5, 0.1771], ["N", 0.1667, 0.8333, 0.1771], ["N", 0.0, 0.0, 0.1771], ["N", 0.1667, 0.3333, 0.1771], ["N", 0.3333, 0.6667, 0.1771], ["N", 0.3333, 0.1667, 0.1771], ["N", 0.5, 0.5, 0.1771], ["N", 0.6667, 0.8333, 0.1771], ["N", 0.5, 0.0, 0.1771], ["N", 0.6667, 0.3333, 0.1771], ["N", 0.8333, 0.6667, 0.1771], ["N", 0.8333, 0.1667, 0.1771], ["Ga", 0.0, 0.5, 0.2182], ["Ga", 0.1667, 0.8333, 0.2182], ["Ga", 0.0, 0.0, 0.2182], ["Ga", 0.1667, 0.3333, 0.2182], ["Ga", 0.3333, 0.6667, 0.2182], ["Ga", 0.3333, 0.1667, 0.2182], ["Ga", 0.5, 0.5, 0.2182], ["Ga", 0.6667, 0.8333, 0.2182], ["Ga", 0.5, 0.0, 0.2182], ["Ga", 0.6667, 0.3333, 0.2182], ["Ga", 0.8333, 0.6667, 0.2182], ["Ga", 0.8333, 0.1667, 0.2182], ["N", 0.1667, 0.6667, 0.2316], ["N", 0.3333, 1.0, 0.2316], ["N", 0.1667, 0.1667, 0.2316], ["N", 0.3333, 0.5, 0.2316], ["N", 0.5, 0.8333, 0.2316], ["N", 0.5, 0.3333, 0.2316], ["N", 0.6667, 0.6667, 0.2316], ["N", 0.8333, 1.0, 0.2316], ["N", 0.6667, 0.1667, 0.2316], ["N", 0.8333, 0.5, 0.2316], ["N", 0.0, 0.8333, 0.2316], ["N", 1.0, 0.3333, 0.2316], ["H", 0.3333, 1.0, 0.2531], ["H", 0.1667, 0.1667, 0.2531], ["H", 0.3333, 0.5, 0.2531], ["H", 0.5, 0.8333, 0.2531], ["H", 0.6667, 0.6667, 0.2531], ["H", 0.6667, 0.1667, 0.2531], ["H", 0.8333, 0.5, 0.2531], ["H", 0.0, 0.8333, 0.2531], ["H", 1.0, 0.3333, 0.2531], ["O", 0.189, 0.708, 0.8784], ["O", 0.7323, 0.4865, 0.7417], ["O", 0.0135, 0.4826, 0.7217], ["O", 0.2934, 0.7967, 0.6708], ["Be", 0.4521, 0.8647, 0.8506], ["O", 0.1397, 0.8213, 0.7952], ["Be", 0.9995, 0.7343, 0.6489], ["O", 0.461, 0.6373, 0.9119], ["O", 0.35, 0.1556, 0.9614], ["O", 0.9656, 0.8249, 0.6701], ["O", 0.9112, 0.5768, 0.8847], ["O", 0.4225, 0.5688, 0.8079], ["Be", 0.2617, 0.4393, 0.8096], ["Be", 0.9072, 0.9908, 0.8259], ["O", 0.8871, 0.3329, 0.909], ["Nb", 0.9932, 0.3651, 0.9415], ["O", 0.8572, 0.6272, 0.629], ["Be", 0.534, 0.6058, 0.6796], ["O", 0.0424, 0.8552, 0.9041], ["O", 0.9723, 0.4563, 0.6274], ["O", 0.4524, 0.4845, 0.962], ["O", 0.5492, 0.9103, 0.9113], ["O", 0.9864, 0.4983, 0.9629], ["O", 0.7903, 0.9037, 0.6987], ["Be", 0.5168, 0.7735, 0.8951], ["O", 0.491, 0.7367, 0.6864], ["O", 0.6565, 0.3191, 0.962], ["Be", 0.432, 0.7502, 0.7175], ["O", 0.6913, 0.3362, 0.6232], ["O", 0.6041, 0.6181, 0.7087], ["Be", 0.6412, 0.5994, 0.7388], ["Nb", 0.514, 0.9659, 0.7901], ["O", 0.9096, 0.8639, 0.8023], ["O", 0.2776, 0.6958, 0.7255], ["Nb", 0.1639, 0.2097, 0.699], ["Be", 0.5302, 0.0199, 0.8942], ["O", 0.6355, 0.8716, 0.6289], ["O", 0.1414, 0.4648, 0.8179], ["O", 0.9828, 0.6091, 0.6717], ["O", 0.6535, 0.8605, 0.9607], ["O", 0.6694, 0.6844, 0.6581], ["O", 0.5052, 0.0113, 0.8624], ["O", 0.3612, 0.651, 0.6309], ["O", 0.764, 0.8771, 0.8395], ["O", 0.029, 0.0527, 0.8503], ["Be", 0.1651, 0.564, 0.8895], ["Nb", 0.1267, 0.6095, 0.6954], ["O", 0.7, 0.2796, 0.8656], ["O", 0.3801, 0.1895, 0.627], ["Be", 0.9808, 0.4209, 0.7536], ["O", 0.1651, 0.3699, 0.9608], ["O", 0.4978, 0.7615, 0.8626], ["O", 0.2041, 0.942, 0.8487], ["O", 0.2342, 0.3362, 0.84], ["Be", 0.1365, 0.3979, 0.8453], ["Nb", 0.5467, 0.1878, 0.8392], ["Be", 0.8958, 0.9696, 0.7235], ["O", 0.6274, 0.3976, 0.6711], ["O", 0.5601, 0.2098, 0.7672], ["O", 0.8431, 0.9726, 0.7547], ["O", 0.0563, 0.0523, 0.7189], ["Be", 0.804, 0.4898, 0.814], ["Nb", 0.4496, 0.3393, 0.6524], ["O", 0.4086, 0.2144, 0.8541], ["O", 0.6116, 0.0241, 0.6715], ["Nb", 0.4959, 0.8548, 0.6545], ["Be", 0.8445, 0.8502, 0.7729], ["Be", 0.8127, 0.765, 0.8311], ["Be", 0.0376, 0.5001, 0.8068], ["Be", 0.6652, 0.8959, 0.7568], ["O", 0.0193, 0.2091, 0.6783], ["O", 0.6189, 0.8471, 0.79], ["O", 0.6703, 0.1347, 0.8084], ["Be", 0.6842, 0.2689, 0.7895], ["O", 0.3896, 0.4676, 0.6686], ["O", 0.7707, 0.716, 0.7561], ["O", 0.5097, 0.1341, 0.9094], ["O", 0.3715, 0.8979, 0.7636], ["O", 0.4133, 0.9299, 0.6266], ["Be", 0.1717, 0.3344, 0.7558], ["O", 0.9194, 0.4714, 0.8302], ["O", 0.1743, 0.3676, 0.6287], ["O", 0.9113, 0.9339, 0.6251], ["O", 0.8754, 0.2041, 0.962], ["O", 0.5172, 0.0069, 0.9621], ["O", 0.4127, 0.0446, 0.8122], ["Be", 0.9767, 0.7612, 0.8051], ["Be", 0.8076, 0.6044, 0.7641], ["Be", 0.2901, 0.5108, 0.6489], ["O", 0.8373, 0.3277, 0.7748], ["O", 0.0744, 0.433, 0.8702], ["O", 0.6662, 0.0417, 0.7602], ["Be", 0.6374, 0.7762, 0.7091], ["O", 0.6638, 0.6334, 0.8274], ["O", 0.3476, 0.6811, 0.964], ["Nb", 0.5075, 0.1621, 0.9466], ["O", 0.157, 0.8367, 0.9623], ["O", 0.5117, 0.4651, 0.6238], ["O", 0.4386, 0.2904, 0.7196], ["O", 0.8589, 0.6932, 0.9609], ["Nb", 0.8509, 0.1563, 0.7764], ["O", 0.5649, 0.8041, 0.7344], ["O", 0.8705, 0.6085, 0.7925], ["O", 0.8319, 0.3074, 0.6693], ["O", 0.0772, 0.5534, 0.7746], ["O", 0.9149, 0.1174, 0.8077], ["O", 0.9413, 0.7386, 0.8411], ["O", 0.2621, 0.3725, 0.781], ["Nb", 0.8258, 0.853, 0.66], ["Nb", 0.9946, 0.3121, 0.6477], ["Nb", 0.8, 0.4532, 0.6508], ["O", 0.5019, 0.4993, 0.7553], ["Nb", 0.0774, 0.7885, 0.8697], ["O", 0.175, 0.5055, 0.9186], ["Be", 0.7013, 0.1716, 0.6837], ["O", 0.0131, 0.9898, 0.961], ["O", 0.4317, 0.8276, 0.8194], ["O", 0.0136, 0.2841, 0.7547], ["Be", 0.2698, 0.8566, 0.6436], ["Nb", 0.5733, 0.736, 0.8254], ["O", 0.2755, 0.1891, 0.674], ["O", 0.1335, 0.8161, 0.6292], ["Nb", 0.348, 0.5468, 0.9417], ["O", 0.6556, 0.3521, 0.8144], ["Be", 0.2422, 0.9638, 0.8118], ["Be", 0.4176, 0.4894, 0.7804], ["Nb", 0.6009, 0.3005, 0.7335], ["Nb", 0.1782, 0.7434, 0.7601], ["Nb", 0.8876, 0.4163, 0.8711], ["Be", 0.4084, 0.4011, 0.7321], ["O", 0.213, 0.0936, 0.8055], ["O", 0.1636, 0.4963, 0.6721], ["O", 0.0752, 0.7588, 0.7344], ["O", 0.2493, 0.3564, 0.7268], ["Be", 0.5773, 0.9143, 0.9439], ["O", 0.8797, 0.1696, 0.625], ["Nb", 0.2113, 0.1533, 0.84], ["Nb", 0.0123, 0.8401, 0.9443], ["O", 0.6653, 0.2099, 0.7116]]}, "structure_after_r2scan": {"lattice_angstrom": [[9.567, 5.524, 0.0], [-9.567, 5.524, 0.0], [0.0, 0.0, 47.614]], "sites_fractional": [["Ga", 0.9974, 0.4944, 0.589], ["Ga", 0.1601, 0.8285, 0.5899], ["Ga", 0.9885, 0.9899, 0.5904], ["Ga", 0.1677, 0.3342, 0.5893], ["Ga", 0.3368, 0.6619, 0.5923], ["Ga", 0.3367, 0.1661, 0.5895], ["Ga", 0.5009, 0.4965, 0.5869], ["Ga", 0.6652, 0.8362, 0.5913], ["Ga", 0.4876, 0.9892, 0.5895], ["Ga", 0.6648, 0.3289, 0.5856], ["Ga", 0.8342, 0.6613, 0.5906], ["Ga", 0.8336, 0.1624, 0.588], ["N", 0.1679, 0.6629, 0.5777], ["N", 0.3263, 0.9958, 0.5758], ["N", 0.1626, 0.1613, 0.5786], ["N", 0.3338, 0.4976, 0.5755], ["N", 0.4966, 0.8283, 0.5761], ["N", 0.4996, 0.3297, 0.5735], ["N", 0.6697, 0.6692, 0.5777], ["N", 0.8287, 0.9963, 0.5749], ["N", 0.661, 0.1561, 0.5767], ["N", 0.8341, 0.498, 0.5746], ["N", 0.9961, 0.8284, 0.5759], ["N", 0.0, 0.3305, 0.575], ["Ga", 0.1677, 0.6664, 0.5359], ["Ga", 0.3323, 0.9994, 0.5349], ["Ga", 0.1658, 0.1657, 0.5359], ["Ga", 0.3331, 0.5005, 0.5348], ["Ga", 0.4995, 0.8322, 0.5354], ["Ga", 0.4995, 0.3327, 0.5336], ["Ga", 0.6683, 0.6684, 0.5357], ["Ga", 0.8324, 0.9989, 0.5346], ["Ga", 0.6656, 0.164, 0.5349], ["Ga", 0.8344, 0.501, 0.5343], ["Ga", 0.9996, 0.8326, 0.5351], ["Ga", 0.0003, 0.3334, 0.5345], ["N", 0.0, 0.5, 0.5213], ["N", 0.1667, 0.8333, 0.5213], ["N", 0.0, 0.0, 0.5213], ["N", 0.1667, 0.3333, 0.5213], ["N", 0.3333, 0.6667, 0.5213], ["N", 0.3333, 0.1667, 0.5213], ["N", 0.5, 0.5, 0.5213], ["N", 0.6667, 0.8333, 0.5213], ["N", 0.5, 0.0, 0.5213], ["N", 0.6667, 0.3333, 0.5213], ["N", 0.8333, 0.6667, 0.5213], ["N", 0.8333, 0.1667, 0.5213], ["Ga", 0.0, 0.5, 0.4802], ["Ga", 0.1667, 0.8333, 0.4802], ["Ga", 0.0, 0.0, 0.4802], ["Ga", 0.1667, 0.3333, 0.4802], ["Ga", 0.3333, 0.6667, 0.4802], ["Ga", 0.3333, 0.1667, 0.4802], ["Ga", 0.5, 0.5, 0.4802], ["Ga", 0.6667, 0.8333, 0.4802], ["Ga", 0.5, 0.0, 0.4802], ["Ga", 0.6667, 0.3333, 0.4802], ["Ga", 0.8333, 0.6667, 0.4802], ["Ga", 0.8333, 0.1667, 0.4802], ["N", 0.1667, 0.6667, 0.4667], ["N", 0.3333, 1.0, 0.4667], ["N", 0.1667, 0.1667, 0.4667], ["N", 0.3333, 0.5, 0.4667], ["N", 0.5, 0.8333, 0.4667], ["N", 0.5, 0.3333, 0.4667], ["N", 0.6667, 0.6667, 0.4667], ["N", 0.8333, 1.0, 0.4667], ["N", 0.6667, 0.1667, 0.4667], ["N", 0.8333, 0.5, 0.4667], ["N", 0.0, 0.8333, 0.4667], ["N", 1.0, 0.3333, 0.4667], ["Ga", 0.1667, 0.6667, 0.4256], ["Ga", 0.3333, 1.0, 0.4256], ["Ga", 0.1667, 0.1667, 0.4256], ["Ga", 0.3333, 0.5, 0.4256], ["Ga", 0.5, 0.8333, 0.4256], ["Ga", 0.5, 0.3333, 0.4256], ["Ga", 0.6667, 0.6667, 0.4256], ["Ga", 0.8333, 1.0, 0.4256], ["Ga", 0.6667, 0.1667, 0.4256], ["Ga", 0.8333, 0.5, 0.4256], ["Ga", 0.0, 0.8333, 0.4256], ["Ga", 1.0, 0.3333, 0.4256], ["N", 0.0, 0.5, 0.4122], ["N", 0.1667, 0.8333, 0.4122], ["N", 0.0, 0.0, 0.4122], ["N", 0.1667, 0.3333, 0.4122], ["N", 0.3333, 0.6667, 0.4122], ["N", 0.3333, 0.1667, 0.4122], ["N", 0.5, 0.5, 0.4122], ["N", 0.6667, 0.8333, 0.4122], ["N", 0.5, 0.0, 0.4122], ["N", 0.6667, 0.3333, 0.4122], ["N", 0.8333, 0.6667, 0.4122], ["N", 0.8333, 0.1667, 0.4122], ["Ga", 0.0, 0.5, 0.3711], ["Ga", 0.1667, 0.8333, 0.3711], ["Ga", 0.0, 0.0, 0.3711], ["Ga", 0.1667, 0.3333, 0.3711], ["Ga", 0.3333, 0.6667, 0.3711], ["Ga", 0.3333, 0.1667, 0.3711], ["Ga", 0.5, 0.5, 0.3711], ["Ga", 0.6667, 0.8333, 0.3711], ["Ga", 0.5, 0.0, 0.3711], ["Ga", 0.6667, 0.3333, 0.3711], ["Ga", 0.8333, 0.6667, 0.3711], ["Ga", 0.8333, 0.1667, 0.3711], ["N", 0.1667, 0.6667, 0.3576], ["N", 0.3333, 1.0, 0.3576], ["N", 0.1667, 0.1667, 0.3576], ["N", 0.3333, 0.5, 0.3576], ["N", 0.5, 0.8333, 0.3576], ["N", 0.5, 0.3333, 0.3576], ["N", 0.6667, 0.6667, 0.3576], ["N", 0.8333, 1.0, 0.3576], ["N", 0.6667, 0.1667, 0.3576], ["N", 0.8333, 0.5, 0.3576], ["N", 0.0, 0.8333, 0.3576], ["N", 1.0, 0.3333, 0.3576], ["H", 0.3333, 1.0, 0.3362], ["H", 0.1667, 0.1667, 0.3362], ["H", 0.3333, 0.5, 0.3362], ["H", 0.5, 0.8333, 0.3362], ["H", 0.6667, 0.6667, 0.3362], ["H", 0.6667, 0.1667, 0.3362], ["H", 0.8333, 0.5, 0.3362], ["H", 0.0, 0.8333, 0.3362], ["H", 1.0, 0.3333, 0.3362], ["Ga", 0.0007, 0.5044, 0.0015], ["Ga", 0.1697, 0.8366, 0.0009], ["Ga", 0.0017, 0.004, 0.9997], ["Ga", 0.1688, 0.3405, 0.9991], ["Ga", 0.3364, 0.6718, 0.0026], ["Ga", 0.3353, 0.1697, 0.9996], ["Ga", 0.4981, 0.5017, 0.9994], ["Ga", 0.6671, 0.8388, 0.9969], ["Ga", 0.5048, 0.0001, 0.0017], ["Ga", 0.6698, 0.3374, 0.0007], ["Ga", 0.8344, 0.6709, 0.9992], ["Ga", 0.839, 0.1713, 0.9991], ["N", 0.1678, 0.6704, 0.0139], ["N", 0.3372, 0.0032, 0.0134], ["N", 0.1696, 0.1722, 0.012], ["N", 0.3337, 0.5029, 0.0143], ["N", 0.5033, 0.8366, 0.0147], ["N", 0.5015, 0.3365, 0.0132], ["N", 0.6671, 0.6704, 0.0117], ["N", 0.836, 0.0035, 0.0126], ["N", 0.6715, 0.1702, 0.0133], ["N", 0.8335, 0.5048, 0.0133], ["N", 0.0019, 0.8369, 0.0136], ["N", 0.0029, 0.3382, 0.014], ["Ga", 0.1668, 0.6672, 0.0549], ["Ga", 0.3339, 0.0005, 0.0545], ["Ga", 0.1669, 0.1677, 0.0539], ["Ga", 0.3331, 0.4997, 0.0547], ["Ga", 0.5013, 0.834, 0.055], ["Ga", 0.5001, 0.334, 0.0543], ["Ga", 0.6666, 0.6677, 0.0534], ["Ga", 0.8332, 0.0002, 0.0537], ["Ga", 0.6681, 0.1673, 0.0544], ["Ga", 0.8331, 0.501, 0.0545], ["Ga", 0.9998, 0.8337, 0.0544], ["Ga", 0.0005, 0.3335, 0.0545], ["N", 0.0, 0.5, 0.068], ["N", 0.1667, 0.8333, 0.068], ["N", 0.0, 0.0, 0.068], ["N", 0.1667, 0.3333, 0.068], ["N", 0.3333, 0.6667, 0.068], ["N", 0.3333, 0.1667, 0.068], ["N", 0.5, 0.5, 0.068], ["N", 0.6667, 0.8333, 0.068], ["N", 0.5, 0.0, 0.068], ["N", 0.6667, 0.3333, 0.068], ["N", 0.8333, 0.6667, 0.068], ["N", 0.8333, 0.1667, 0.068], ["Ga", 0.0, 0.5, 0.1091], ["Ga", 0.1667, 0.8333, 0.1091], ["Ga", 0.0, 0.0, 0.1091], ["Ga", 0.1667, 0.3333, 0.1091], ["Ga", 0.3333, 0.6667, 0.1091], ["Ga", 0.3333, 0.1667, 0.1091], ["Ga", 0.5, 0.5, 0.1091], ["Ga", 0.6667, 0.8333, 0.1091], ["Ga", 0.5, 0.0, 0.1091], ["Ga", 0.6667, 0.3333, 0.1091], ["Ga", 0.8333, 0.6667, 0.1091], ["Ga", 0.8333, 0.1667, 0.1091], ["N", 0.1667, 0.6667, 0.1225], ["N", 0.3333, 1.0, 0.1225], ["N", 0.1667, 0.1667, 0.1225], ["N", 0.3333, 0.5, 0.1225], ["N", 0.5, 0.8333, 0.1225], ["N", 0.5, 0.3333, 0.1225], ["N", 0.6667, 0.6667, 0.1225], ["N", 0.8333, 1.0, 0.1225], ["N", 0.6667, 0.1667, 0.1225], ["N", 0.8333, 0.5, 0.1225], ["N", 0.0, 0.8333, 0.1225], ["N", 1.0, 0.3333, 0.1225], ["Ga", 0.1667, 0.6667, 0.1636], ["Ga", 0.3333, 1.0, 0.1636], ["Ga", 0.1667, 0.1667, 0.1636], ["Ga", 0.3333, 0.5, 0.1636], ["Ga", 0.5, 0.8333, 0.1636], ["Ga", 0.5, 0.3333, 0.1636], ["Ga", 0.6667, 0.6667, 0.1636], ["Ga", 0.8333, 1.0, 0.1636], ["Ga", 0.6667, 0.1667, 0.1636], ["Ga", 0.8333, 0.5, 0.1636], ["Ga", 0.0, 0.8333, 0.1636], ["Ga", 1.0, 0.3333, 0.1636], ["N", 0.0, 0.5, 0.1771], ["N", 0.1667, 0.8333, 0.1771], ["N", 0.0, 0.0, 0.1771], ["N", 0.1667, 0.3333, 0.1771], ["N", 0.3333, 0.6667, 0.1771], ["N", 0.3333, 0.1667, 0.1771], ["N", 0.5, 0.5, 0.1771], ["N", 0.6667, 0.8333, 0.1771], ["N", 0.5, 0.0, 0.1771], ["N", 0.6667, 0.3333, 0.1771], ["N", 0.8333, 0.6667, 0.1771], ["N", 0.8333, 0.1667, 0.1771], ["Ga", 0.0, 0.5, 0.2182], ["Ga", 0.1667, 0.8333, 0.2182], ["Ga", 0.0, 0.0, 0.2182], ["Ga", 0.1667, 0.3333, 0.2182], ["Ga", 0.3333, 0.6667, 0.2182], ["Ga", 0.3333, 0.1667, 0.2182], ["Ga", 0.5, 0.5, 0.2182], ["Ga", 0.6667, 0.8333, 0.2182], ["Ga", 0.5, 0.0, 0.2182], ["Ga", 0.6667, 0.3333, 0.2182], ["Ga", 0.8333, 0.6667, 0.2182], ["Ga", 0.8333, 0.1667, 0.2182], ["N", 0.1667, 0.6667, 0.2316], ["N", 0.3333, 1.0, 0.2316], ["N", 0.1667, 0.1667, 0.2316], ["N", 0.3333, 0.5, 0.2316], ["N", 0.5, 0.8333, 0.2316], ["N", 0.5, 0.3333, 0.2316], ["N", 0.6667, 0.6667, 0.2316], ["N", 0.8333, 1.0, 0.2316], ["N", 0.6667, 0.1667, 0.2316], ["N", 0.8333, 0.5, 0.2316], ["N", 0.0, 0.8333, 0.2316], ["N", 1.0, 0.3333, 0.2316], ["H", 0.3333, 1.0, 0.2531], ["H", 0.1667, 0.1667, 0.2531], ["H", 0.3333, 0.5, 0.2531], ["H", 0.5, 0.8333, 0.2531], ["H", 0.6667, 0.6667, 0.2531], ["H", 0.6667, 0.1667, 0.2531], ["H", 0.8333, 0.5, 0.2531], ["H", 0.0, 0.8333, 0.2531], ["H", 1.0, 0.3333, 0.2531], ["O", 0.2005, 0.7174, 0.8786], ["O", 0.7517, 0.507, 0.7361], ["O", 0.0269, 0.4913, 0.721], ["O", 0.2959, 0.8005, 0.6703], ["Be", 0.4758, 0.8759, 0.85], ["O", 0.1577, 0.8295, 0.796], ["Be", 0.003, 0.7368, 0.6483], ["O", 0.4646, 0.6443, 0.9117], ["O", 0.3531, 0.1559, 0.9608], ["O", 0.971, 0.8272, 0.6701], ["O", 0.9227, 0.5871, 0.8818], ["O", 0.4531, 0.5768, 0.8061], ["Be", 0.2898, 0.4597, 0.809], ["Be", 0.9249, 0.0049, 0.8242], ["O", 0.9014, 0.3476, 0.908], ["Nb", 0.999, 0.3715, 0.9413], ["O", 0.8609, 0.6308, 0.6289], ["Be", 0.528, 0.6058, 0.6796], ["O", 0.0497, 0.8608, 0.9038], ["O", 0.9754, 0.457, 0.6276], ["O", 0.4567, 0.4893, 0.9617], ["O", 0.5592, 0.919, 0.9108], ["O", 0.9919, 0.5047, 0.9626], ["O", 0.7942, 0.8996, 0.6998], ["Be", 0.5273, 0.7814, 0.895], ["O", 0.491, 0.7399, 0.6868], ["O", 0.6593, 0.32, 0.9616], ["Be", 0.4345, 0.763, 0.7177], ["O", 0.6955, 0.3399, 0.6233], ["O", 0.5784, 0.6023, 0.7109], ["Be", 0.6647, 0.5997, 0.7396], ["Nb", 0.5246, 0.9675, 0.7892], ["O", 0.926, 0.8746, 0.8006], ["O", 0.2788, 0.7176, 0.7247], ["Nb", 0.1959, 0.2331, 0.7004], ["Be", 0.5443, 0.0303, 0.8932], ["O", 0.6378, 0.87, 0.6291], ["O", 0.1861, 0.5053, 0.8194], ["O", 0.9881, 0.6133, 0.6712], ["O", 0.6561, 0.8628, 0.9603], ["O", 0.6704, 0.6834, 0.6607], ["O", 0.528, 0.0234, 0.8611], ["O", 0.3653, 0.6538, 0.6305], ["O", 0.7824, 0.8913, 0.8379], ["O", 0.0454, 0.0641, 0.8484], ["Be", 0.1771, 0.5735, 0.8897], ["Nb", 0.1344, 0.6159, 0.6938], ["O", 0.7214, 0.2879, 0.8632], ["O", 0.3944, 0.1922, 0.6264], ["Be", 0.9921, 0.4242, 0.7524], ["O", 0.169, 0.3735, 0.9604], ["O", 0.518, 0.7706, 0.8625], ["O", 0.222, 0.9542, 0.8489], ["O", 0.2542, 0.3489, 0.8391], ["Be", 0.1685, 0.4218, 0.8454], ["Nb", 0.5679, 0.2007, 0.8368], ["Be", 0.909, 0.9806, 0.7233], ["O", 0.6341, 0.4053, 0.6706], ["O", 0.568, 0.2343, 0.7646], ["O", 0.8534, 0.9846, 0.754], ["O", 0.0715, 0.0736, 0.7187], ["Be", 0.8281, 0.5011, 0.8099], ["Nb", 0.4522, 0.3379, 0.6526], ["O", 0.4314, 0.2289, 0.8515], ["O", 0.6151, 0.0286, 0.6715], ["Nb", 0.5007, 0.8591, 0.6544], ["Be", 0.8562, 0.8602, 0.7717], ["Be", 0.8339, 0.7796, 0.8302], ["Be", 0.069, 0.5178, 0.8075], ["Be", 0.676, 0.9052, 0.7558], ["O", 0.0466, 0.2326, 0.6797], ["O", 0.6375, 0.8571, 0.7892], ["O", 0.6838, 0.1454, 0.8047], ["Be", 0.6945, 0.2816, 0.7857], ["O", 0.3877, 0.4673, 0.6685], ["O", 0.7921, 0.7327, 0.7527], ["O", 0.5169, 0.1404, 0.9083], ["O", 0.3766, 0.8965, 0.7641], ["O", 0.4182, 0.9326, 0.6266], ["Be", 0.189, 0.3536, 0.7553], ["O", 0.9415, 0.482, 0.8279], ["O", 0.1761, 0.3707, 0.6281], ["O", 0.9072, 0.9264, 0.625], ["O", 0.8773, 0.2091, 0.9612], ["O", 0.5213, 0.0101, 0.9615], ["O", 0.4295, 0.0519, 0.8111], ["Be", 0.9912, 0.7698, 0.8039], ["Be", 0.8668, 0.6409, 0.7562], ["Be", 0.293, 0.5119, 0.6479], ["O", 0.8464, 0.3369, 0.7713], ["O", 0.0927, 0.4443, 0.8695], ["O", 0.6721, 0.048, 0.7582], ["Be", 0.6358, 0.7733, 0.7104], ["O", 0.687, 0.6456, 0.8277], ["O", 0.3502, 0.6858, 0.9639], ["Nb", 0.5113, 0.1644, 0.9457], ["O", 0.1588, 0.8383, 0.9617], ["O", 0.5069, 0.4655, 0.6241], ["O", 0.4315, 0.3099, 0.7142], ["O", 0.8604, 0.6942, 0.9602], ["Nb", 0.8584, 0.1642, 0.7754], ["O", 0.5661, 0.8082, 0.7348], ["O", 0.8928, 0.6218, 0.7887], ["O", 0.8343, 0.3084, 0.6699], ["O", 0.0985, 0.5564, 0.7744], ["O", 0.9291, 0.1304, 0.8064], ["O", 0.9613, 0.7511, 0.8394], ["O", 0.2776, 0.3839, 0.7807], ["Nb", 0.8288, 0.8519, 0.6608], ["Nb", 0.9992, 0.3129, 0.6491], ["Nb", 0.8057, 0.4561, 0.6509], ["O", 0.5251, 0.4881, 0.7555], ["Nb", 0.0911, 0.7987, 0.8695], ["O", 0.1811, 0.5118, 0.9187], ["Be", 0.6977, 0.178, 0.6839], ["O", 0.015, 0.9923, 0.9606], ["O", 0.4492, 0.8331, 0.8191], ["O", 0.0269, 0.2927, 0.7544], ["Be", 0.274, 0.8614, 0.6432], ["Nb", 0.5943, 0.745, 0.8251], ["O", 0.2727, 0.1906, 0.6707], ["O", 0.1375, 0.8198, 0.6288], ["Nb", 0.3528, 0.5529, 0.9416], ["O", 0.6772, 0.3647, 0.8122], ["Be", 0.2598, 0.9722, 0.8128], ["Be", 0.4383, 0.4834, 0.7799], ["Nb", 0.5968, 0.3238, 0.7313], ["Nb", 0.1787, 0.7435, 0.7612], ["Nb", 0.9055, 0.4273, 0.8694], ["Be", 0.4411, 0.4547, 0.7265], ["O", 0.232, 0.1032, 0.8049], ["O", 0.1698, 0.5051, 0.6705], ["O", 0.0406, 0.741, 0.7414], ["O", 0.2691, 0.3939, 0.7262], ["Be", 0.5825, 0.9197, 0.9435], ["O", 0.8863, 0.1708, 0.6258], ["Nb", 0.229, 0.1647, 0.8391], ["Nb", 0.0144, 0.8426, 0.944], ["O", 0.6478, 0.2208, 0.7096]]}, "definitions": "The barrier for holes is the channel's valence edge less the insulator's, and that for electrons is the insulator's conduction edge less the channel's. By our own rule, the glass's valence edge passes over one filled level for every 20 anions, which in oxides usually puts it 0.2 to 0.7 eV under the highest, and with nitrogen can put it further. Its conduction edge passes over up to as many empty levels that are spread over fewer than ten atoms.", "run_times": ["r²SCAN and HSE06 on the channel's crystal (4 atoms): 11 s on 16 vCPUs (Intel Xeon).", "melt, quench and vibrations of the glass with PET-MAD, 6 runs (117 atoms): 2,895 to 3,634 s each on 4 vCPUs (AMD EPYC).", "r²SCAN relaxation of the glass in the DFT code, 6 runs (117 atoms): 125 to 491 s each on 16 vCPUs (AMD EPYC).", "levels of the glass in the DFT code, once with HSE06 and twice with dielectric-dependent PBE0, 6 runs (117 atoms): 231 to 994 s each on 16 vCPUs (AMD EPYC, Intel Xeon).", "melt and quench of the insulator on the channel with PET-MAD, 10 runs (307 atoms): 1,601 to 3,157 s each on 16 vCPUs (AMD EPYC).", "r²SCAN relaxation of the stack in the DFT code, 10 runs (397 atoms): 401 to 808 s each on 16 vCPUs (AMD EPYC)."]}